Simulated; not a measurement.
{"formula": "IrPdCuSn", "space_group": "F-43m", "property": "band gap", "method": {"name": "HSE06, without phonons or spin–orbit coupling", "program": "dft", "known_error": "In our tests HSE06 closed several narrow gaps, of up to 0.3 eV, and an optical one of 0.75 eV. A zero can also be false where the real crystal has a lower symmetry."}, "structure": {"cell": {"a": 6.231}, "sites": [["Ir", "4a", 0, 0, 0], ["Pd", "4b", 0.5, 0.5, 0.5], ["Cu", "4c", 0.25, 0.25, 0.25], ["Sn", "4d", 0.75, 0.75, 0.75]], "relaxed_in": "r²SCAN", "starting_structure": "a calculated one from the Alexandria database"}, "values": {"band_gap_eV": 0.0, "band_gap_with_spin_orbit_eV": null}, "ground_state": {"method": "r²SCAN", "program": "dft", "energy_above_hull_meV_per_atom": 64, "band_gap_eV": 0.0, "band_gap_with_spin_orbit_eV": 0.0, "magnetic_order": "none"}, "notes_on_the_results": {"notes": ["HSE06 with spin–orbit coupling wasn't run, since so plain a metal would have no gap with it either."]}, "run_times": {"this_property": ["HSE06 single point with band energies (4 atoms, 6×6×6 k-mesh, bands at 6 k-points): 8 s on 16 vCPUs (AMD EPYC)."]}}